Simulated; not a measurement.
{"formula": "Ta3Fe3N", "space_group": "Fd-3m", "property": "magnetic ground state among collinear orders", "method": {"name": "r²SCAN", "program": "dft", "known_error": "On metals of V to Ni other than oxides and halides in our tests, it told rightly whether a magnet has a net moment or is an antiferromagnet in 82 of 96, made strong magnets' net moments 14% too large on average, and gave moments to 13 of 22 that have no magnetic order. Its competing phases and elements may have used any of our builds. Put on one zero, their energies agreed within 0.13 meV per atom in nine of ten, but about one magnetic run in fifty ended in another state."}, "notes": ["The moments are spins alone, and a site's is that within a sphere whose radius is about 0.4 of its atom's shortest bond.", "A label such as Fe1 counts that element's sites, in the structure's order.", "The values with spin–orbit coupling rest on a further run, with no atom moved and the spins started along c. All the others leave it out.", "The polarisation is averaged over about 0.1 eV.", "Moments that are too large can reverse the polarisation's sign, as they do in iron.", "In our tests r²SCAN made most magnetic metals' net moments too large, a few by over half. A weak moment can be several times too large, and even a large one may not be real."], "caution": "Some of these results are doubtful; see the notes after them.", "values": {"magnetic_order": "ferromagnetic", "kind_of_order_is_decided_in_this_method": true, "net_moment_μB_per_formula_unit": 7.0, "magnetisation_T": 0.88, "site_moments_μB": {"Ta": -0.07, "Fe1": 2.61, "Fe2": 2.66}, "spin_polarisation_at_fermi_level_percent": 94, "with_spin_orbit": {"sizes_of_spin_moments_μB": {"Fe": 2.64}, "net_spin_moment_μB_per_formula_unit": 7.0}, "without_it_on_the_same_k_points": {"sizes_of_spin_moments_μB": {"Fe": 2.65}, "net_spin_moment_μB_per_formula_unit": 7.02}, "list_of_orders": [{"order": "parallel spins", "energy_meV_per_magnetic_atom": 0}, {"order": "spins opposed in 1/4 of the Fe1–Fe2 pairs at 2.45 Å, half of the Fe1–Fe1 pairs at 4.03 Å and none of the Fe2–Fe2 pairs at 4.15 Å", "energy_meV_per_magnetic_atom": 93}, {"order": "spins opposed in half of the Fe1–Fe2 pairs at 2.45 Å, none of the Fe1–Fe1 pairs at 4.03 Å and all of the Fe2–Fe2 pairs at 4.15 Å", "energy_meV_per_magnetic_atom": 154}, {"order": "spins opposed in all of the Fe1–Fe2 pairs at 2.45 Å, none of the Fe1–Fe1 pairs at 4.03 Å and none of the Fe2–Fe2 pairs at 4.15 Å", "energy_meV_per_magnetic_atom": 292}]}, "structure": {"origin_choice": 2, "cell": {"a": 11.388}, "sites": [["Ta", "48f", 0.4341, 0.125, 0.125], ["Fe", "16c", 0, 0, 0], ["Fe", "32e", 0.2058, 0.2058, 0.2058], ["N", "16d", 0.5, 0.5, 0.5]], "relaxed_in": "r²SCAN", "starting_structure": "a calculated one from the Alexandria database"}, "ground_state": {"method": "r²SCAN", "program": "dft", "energy_above_hull_meV_per_atom": 0}, "notes_on_the_results": {"notes": ["By their coarse meshes of k-points, the list's energies can be several meV off.", "This is the lowest state found from 11 collinear starts. The list's distances and energies, per Fe, are from rougher runs with fewer k-points, on the structure relaxed from parallel spins. With the two compared states relaxed and with the full k-points, the best other state lies 88 meV per Fe higher. The list leaves out further states, from +157 up."]}}